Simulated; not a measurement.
{"film": "amorphous In–Ga–Zn oxide (In:Ga:Zn = 3:2:1)", "defect": "two H in an oxygen vacancy", "method": "Plane-wave PAW DFT in VASP 6.6.1, with the potentials In_d, Ga_d_GW, Zn, O and H, at 450 eV, in a periodic amorphous cell of about 72 metal atoms, made self-consistent at the one k-point (¼, ¼, ¼). Each run begins with a rough one in PBEsol, which in a charged cell gives a BRMIX warning, as it starts from neutral atoms. Every run is a single point at a structure that r²SCAN relaxed in our DFT code, in a cell that a learned potential had quenched. A defect's structure is a minimum from a search about one site. It needn't be the lowest there, nor its charge the stable one. The cell has one defect for about 100 O, and a uniform background cancels any charge. Its O are matched to the perfect film's by the least movement, which also names any vacant site, and a distance from the defect is from the nearest of that site and its H. r²SCAN and LAK are meta-GGAs, and HSE06 is a screened hybrid. A quadrupole coupling, as NMR sees it, is C_Q = eQV_zz/h, where V_zz is the largest principal value in size of the electric field gradient at the nucleus, with the atoms at rest and no spin. η is that tensor's asymmetry, from 0 to 1, and near 1 the sign of C_Q means little. Q is 2.85783 for ²H, −25.58 for ¹⁷O, 772 for ¹¹⁵In, 107 for ⁷¹Ga and 122 for ⁶⁷Zn, in mb (Pyykkö, Mol. Phys. 116, 1328, 2018), the last good to 8%. The cores are frozen, so their polarisation is left out. The atoms described are any H, any hydroxyl's O, the nearest metal to any H on metal and, where electrons are trapped, the nearby metal or pair of metals whose spheres gain most s electrons in r²SCAN. Beside an H, those must also match the metals that hold the electrons in our DFT code. If that leaves no O or no metal, the most changed one is added, which is that within 4 Å whose 1s level the defect moves most, up or down. In, Ga and Zn count as bonded to O within 2.65, 2.35 and 2.5 Å, and to H within 2.45, 2.2 and 2.25, and H to O within 1.3.", "film's_making": "The film is modelled by 8 cubic, periodic and stoichiometric cells of 174 atoms, with no surface and no hydrogen of their own. A learned potential cooled each from a melt, at 10 K/ps from 1,900 to 700 K, at no pressure. r²SCAN relaxed the cells to zero pressure, though a cube keeps a shear stress of about 1 GPa, and aged them: it put a vacancy (neutral, and +2) or a proton at each O, or a hydride beside each metal atom, relaxed, undid that and relaxed again, and kept any form that was over 0.04 eV lower with no O–O or metal–metal bond. A wider search can still find lower ones. A sputtered or ALD film isn't made so, and its structure may differ.", "known_errors": "Against PySCF's r²SCAN with all electrons in 11 small molecules, the gradients at In, Ga and Zn were on average 10 to 12% too small with the usual potentials, and 2 to 4% with semicore ones, which free the next s and p shells. With either they were about 4% too small at O, and 3% too large at H. In four cells of amorphous InGaZnO₄, semicore potentials raised In's by 10%, Ga's by 9% and Zn's by 4%. No value here is corrected for that. In five defects' cells with the usual potentials, a cutoff of 600 eV or four k-points moved an element's in r²SCAN by under 1% on average. No larger cell was tried, and no second code has repeated a film.", "lab_check": "Against seven measured couplings of Zn, Ga and O in crystalline oxides and hydroxides, r²SCAN's median miss was 20%, which misses our bar of 15%, LAK's 20% and HSE06's 18%. r²SCAN's were 20 to 26% too small at three Ga, 43% at the one Zn, and up to 17% too large at three O. With semicore potentials, which we tried afterwards, its median miss was 18%. We found none at In or H, or in a film.", "series": "Quadrupole couplings: pairs of H in oxygen vacancies in amorphous In–Ga–Zn oxide (In:Ga:Zn = 3:2:1)", "cell": {"name": "cell 6, site 150", "atoms_with_no_defect": "In36 Ga24 Zn12 O102", "side_Å": 13.09, "film's_density_g/cm³": 6.15}, "charge": "+2", "hydrogen_is": "one H on metal and a hydroxyl", "metals_about_the_vacant_site_in_the_perfect_film": "InGaZn", "atoms_within_4_Å_of_the_defect_or_described_below,_by_their_numbers_in_this_cell,_xyz_in_Å": "the vacant site: 0.93 1.31 0.06; H 173: 0.00 0.00 0.00; H 174: 1.09 1.03 -0.54; O 106: -0.56 -0.59 0.52; Zn 64: 2.47 0.21 -0.23; Ga 59: 0.24 2.34 -1.40; O 94: 1.30 3.51 -0.03; In 5: 1.77 2.67 1.76; Ga 44: -2.07 0.34 1.17; O 153: -0.83 0.91 -2.10; O 86: 3.11 1.12 1.41; In 19: 0.57 -2.27 1.43; Ga 46: -0.71 -0.91 -2.51; O 128: 1.52 2.91 -2.56; O 115: 0.28 1.81 2.97; O 171: -1.85 2.16 1.06; O 124: 2.57 -1.66 0.23; O 141: 1.08 -1.37 -2.54; O 93: 4.28 0.37 -0.94; O 111: -1.66 -2.28 -1.81; O 117: 1.09 -1.09 3.04; O 162: -1.01 3.75 -1.32; O 148: -3.37 -0.68 0.45; O 105: -1.81 -0.04 3.02; O 74: 0.41 -3.52 -0.27; In 7: 3.06 3.91 -1.47; In 22: -2.57 -2.66 0.05; Ga 45: -0.08 0.10 3.78; Zn 66: 2.91 -0.43 2.80; Ga 47: -1.28 2.84 2.74; In 25: 2.11 -2.90 -1.44; In 11: -0.20 5.01 0.33; O 87: -1.47 -3.15 1.79; O 137: 2.95 0.33 -3.92", "nuclei": [{"nucleus": "²H of atom 173", "is": "a hydroxyl's H", "neighbours_(and_how_many_O_each_metal_has)": "nearest O at 0.970 and 2.44 Å; its O has Ga at 1.89 Å (4 O), In at 2.22 Å (6 O); H at 1.60 Å", "C_Q_MHz": {"r²SCAN": 0.278, "LAK": 0.277, "HSE06": 0.28}, "η": {"r²SCAN": 0.08, "LAK": 0.08, "HSE06": 0.08}}, {"nucleus": "²H of atom 174", "is": "an H on metal", "neighbours_(and_how_many_O_each_metal_has)": "Zn at 1.63 Å (3 O), Ga at 1.78 Å (4 O); nearest O at 2.48 and 2.54 Å; H at 1.60 Å", "C_Q_MHz": {"r²SCAN": 0.076, "LAK": 0.079, "HSE06": 0.08}, "η": {"r²SCAN": 0.27, "LAK": 0.26, "HSE06": 0.27}}, {"nucleus": "¹⁷O of atom 106", "is": "a hydroxyl's O", "neighbours_(and_how_many_O_each_metal_has)": "Ga at 1.89 Å (4 O), In at 2.22 Å (6 O); H at 0.970 Å", "from_the_defect_Å": 0.97, "in_the_perfect_film": "Ga at 1.85 Å (4 O), In at 2.16 Å (6 O), Ga at 2.19 Å (5 O), In at 2.42 Å (6 O)", "moved_from_there_Å": 0.6, "in_the_perfect_film_in_r²SCAN": {"C_Q_MHz": 3.87, "η": 0.49}, "C_Q_MHz": {"r²SCAN": 6.68, "LAK": 6.55, "HSE06": 6.84}, "η": {"r²SCAN": 0.82, "LAK": 0.91, "HSE06": 0.79}}, {"nucleus": "⁶⁷Zn of atom 64", "is": "the nearest metal to an H on metal", "neighbours": "O at 1.93, 1.96 and 1.99 Å; H at 1.63 Å; nearest metal In at 3.12 Å", "from_the_defect_Å": 1.63, "in_the_perfect_film": "O at 1.88, 1.93, 1.98 and 2.12 Å; nearest metal In at 3.05 Å", "moved_from_there_Å": 0.1, "in_the_perfect_film_in_r²SCAN": {"C_Q_MHz": 29.8, "η": 0.82}, "C_Q_MHz": {"r²SCAN": 15.2, "LAK": 15.5, "HSE06": 15.6}, "η": {"r²SCAN": 0.63, "LAK": 0.63, "HSE06": 0.66}}], "other_atoms_within_4_Å": {"columns": "the atom (and its neighbours), its distance from the defect in Å, C_Q in MHz in the perfect film in r²SCAN, the same here in r²SCAN, LAK and HSE06, and η here in r²SCAN", "rows": ["Ga 59 (4 O and 1 H, was 4 O) 1.78 15.1 17.0 17.2 17.7 0.28", "O 94 (In3Ga, was In3) 2.24 5.51 -1.83 -1.68 -1.97 0.38", "In 5 (4 O, was 5 O) 2.33 196 -210 -207 -221 0.51", "Ga 44 (4 O) 2.40 -21.2 -19.6 -19.7 -20.5 0.51", "O 153 (InGa2) 2.43 5.60 5.76 5.31 6.02 0.68", "O 86 (In2Zn2, was In3Zn2) 2.58 -1.28 -1.35 -1.28 -1.47 0.68", "In 19 (6 O) 2.74 279 -291 -289 -308 0.60", "Ga 46 (4 O, was 5 O) 2.76 -24.1 -13.3 -13.4 -13.8 0.97", "O 128 (In2Ga) 2.79 5.03 5.03 4.66 5.29 0.45", "O 115 (In2Ga2) 3.03 2.38 3.04 2.84 3.16 0.63", "O 171 (InGa2) 3.03 5.21 4.39 4.10 4.62 0.85", "O 124 (In3Zn) 3.06 3.32 -1.95 -1.91 2.05 0.93", "O 141 (InGa2) 3.08 4.90 5.17 4.84 5.37 0.36", "O 93 (InGaZn) 3.28 3.79 -3.47 -3.22 -3.70 0.73", "O 111 (In2Ga, was In2Ga2) 3.36 2.21 4.57 4.33 4.73 0.55", "O 117 (InGaZn) 3.40 5.34 4.95 4.58 5.13 0.70", "O 162 (In3Ga) 3.41 2.72 2.73 2.62 2.84 0.83", "O 148 (InGa2) 3.47 -5.12 5.54 5.09 5.80 0.80", "O 105 (Ga3) 3.52 6.12 5.85 5.57 5.98 0.46", "O 74 (In4) 3.55 3.90 4.00 3.74 4.22 0.22", "In 7 (5 O) 3.61 -90 176 174 186 0.78", "In 22 (5 O, was 6 O) 3.70 -107 133 131 140 0.82", "Ga 45 (4 O) 3.78 18.9 21.4 21.7 22.3 0.53", "Zn 66 (4 O) 3.80 -21.5 -18.4 -18.7 -19.2 0.86", "Ga 47 (4 O) 3.80 -17.8 -18.7 -18.8 -19.4 0.14", "In 25 (6 O) 3.86 178 157 155 163 0.47", "In 11 (5 O, was 6 O) 3.88 -254 -157 -157 -163 0.88", "O 87 (In3Zn) 3.91 1.93 2.40 2.30 -2.48 1.00", "O 137 (InGa2) 3.92 5.04 4.92 4.51 5.16 0.21"]}, "run_times": ["r²SCAN ground state, with core levels and field gradients, in VASP, 2 runs (174 to 175 atoms): 574 to 695 s each on 16 vCPUs (AMD EPYC, Intel Xeon).", "LAK ground state, with core levels and field gradients, in VASP (175 atoms): 453 s on 16 vCPUs (AMD EPYC).", "HSE06 ground state, with core levels and field gradients, in VASP (175 atoms): 4,637 s on 16 vCPUs (Intel Xeon)."]}